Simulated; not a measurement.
{"formula": "BaZnTeO5", "space_group": "C2/c", "property": "band gap under pressure", "method": {"name": "r²SCAN, from cells of slightly less and more volume with the shape and atoms relaxed, at 0 K", "program": "dft", "known_error": "In our tests of r²SCAN on nine mostly stiff crystals without moments, the gap's dE/d ln V was on average 1.0 eV from the measured one and its dE/dP 7 meV per GPa, though a soft crystal's error per GPa can be many times that."}, "notes": ["The slopes leave out spin–orbit coupling, which can change them.", "The remaining notes are on the crystal's structure and ground state.", "The gap of an oxide of Zn, Cd, In or tetravalent Sn in r²SCAN is often half the real one."], "caution": "Some of these results are doubtful; see the notes after them.", "values": {"gap_slope_with_pressure_meV_per_GPa": null, "gap_slope_with_log_volume_eV": null, "least_direct_gap_slope_with_log_volume_eV": -6.41, "hydrostatic_bulk_modulus_GPa": 81.2}, "structure": {"cell": {"a": 6.968, "b": 9.608, "c": 7.46, "beta": 112.56}, "sites": [["Ba", "4e", 0, 0.337, 0.25], ["Zn", "4e", 0, 0.6939, 0.25], ["Te", "4a", 0, 0, 0], ["O", "4e", 0, 0.0599, 0.25], ["O", "8f", 0.0904, 0.1853, 0.587], ["O", "8f", 0.2153, 0.4384, 0.9203]], "relaxed_in": "r²SCAN", "starting_structure": "a calculated one from the Alexandria database"}, "ground_state": {"method": "r²SCAN", "program": "dft", "energy_above_hull_meV_per_atom": 26, "band_gap_eV": 2.2, "band_gap_with_spin_orbit_eV": 2.2, "magnetic_order": "none"}, "notes_on_the_results": {"notes": ["With 2% less and more volume (steps of 0.02 in ln V), and the shape and atoms relaxed, the pressure changes by +1.67 and −1.58 GPa, which is a bulk modulus of 81.2 GPa. Each 1% of volume changes a by 0.81%, b by 0.24% and c by 0.37%, and the angles too.", "The r²SCAN gap changes by +110 meV when squeezed and by −128 meV when stretched. Those make no single slope, as the top of the valence bands moves to another k-point when squeezed. The squeezed side alone gives a dE/d ln V of −5.48 eV and the stretched side −6.41, and neither counts as a result.", "The least direct gap changes by +128 meV when squeezed and by −128 meV when stretched, so its dE/d ln V is −6.41 eV and its dE/dP is 78.9 meV per GPa.", "A small strain leads to a lower energy, so the structure may be unstable, and these results are for it with its symmetry kept."]}, "run_times": {"this_property": ["r²SCAN relaxation in a fixed cell, 7 runs (16 atoms, 180 k-points): from 14 s (2 steps) to 23 s (5 steps) on 16 vCPUs (AMD EPYC), summing to 2.3 min.", "r²SCAN single point with band energies, 3 runs (16 atoms, 45 k-points): from 7 s (bands at 59 k-points) to 8 s (bands at 56 k-points) on 16 vCPUs (AMD EPYC), summing to 23 s.", "Together these used 43 vCPU-minutes."]}}